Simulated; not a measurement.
{"formula": "VPd12Bi3", "space_group": "P4/mmm", "property": "orbital make-up of the electronic states", "method": {"name": "r²SCAN, with Löwdin's projections of the states", "program": "our DFT code", "known_error": "In our tests on 61 crystals, our DFT code and VASP agreed within 0.05 eV on a centre and 1 point on a share nine times in ten, but another choice of orbitals often changes a share by 10 to 60% of itself, and typically moves a centre by 0.1 eV, or by 0.3 for an early metal's d and 0.7 for a metal's p."}, "notes": ["Our DFT code projects the states on free atoms' orbitals, made orthogonal by Löwdin's method, and our own script averages over energy, so counts and shares are approximate.", "A shell's centre is the mean energy of the middle 80% of its filled states, over all its element's atoms, and its marks are the means around their 10% and 90% points. Its count includes its share of the bonds, so a formally empty shell has one too.", "Energies are from the Fermi level, and states are counted down to −12 eV, or −17 for V 3d, Bi 6s and Bi 6p. A shell may have gaps between its marks, so its centre is a mean and needn't be a level. Weight in a distant band can pull a mark far out, and the centre too.", "Densities of states are of both spins, and are converged to about 5%, except beside narrow peaks and in dips. Those at the Fermi level are averaged over about 0.1 eV, so beside a steep edge they take in its tail.", "The rest of the states lies in shells that aren't named, such as most elements' outer s, or in no orbital, as between the atoms. Most metals' empty p shells aren't projected on, so their neighbours' counts and shares take in part of that weight.", "These states are calculated without spin–orbit coupling, which would split Bi 6p.", "The remaining notes are on the crystal's structure and ground state.", "r²SCAN can give a metal moments that are too large, or that the real one lacks, and can choose the wrong order."], "caution": "The crystal's structure or ground state is in some doubt; see the notes after the results.", "structure": {"cell": {"a": 4.05, "c": 16.193}, "sites": [["V", "1a", 0, 0, 0], ["Pd", "1c", 0.5, 0.5, 0], ["Pd", "1d", 0.5, 0.5, 0.5], ["Pd", "2h", 0.5, 0.5, 0.2461], ["Pd", "4i", 0, 0.5, 0.1139], ["Pd", "4i", 0, 0.5, 0.372], ["Bi", "1b", 0, 0, 0.5], ["Bi", "2g", 0, 0, 0.2403]], "relaxed_in": "r²SCAN", "starting_structure": "a calculated one from the Alexandria database"}, "values": {"filled_shells": {"V 3d": {"electrons_per_atom": 3.6, "centre_eV": -1.8, "lower_mark_eV": -4.4, "upper_mark_eV": -0.2}, "Pd 4d": {"electrons_per_atom": 9.3, "centre_eV": -2.96, "lower_mark_eV": -4.8, "upper_mark_eV": -1.3}, "Bi 6s": {"electrons_per_atom": 1.7, "centre_eV": -11.49, "lower_mark_eV": -12.8, "upper_mark_eV": -2.7}, "Bi 6p": {"electrons_per_atom": 3.0, "centre_eV": -4.71, "lower_mark_eV": -6.3, "upper_mark_eV": -1.2}}, "states_at_the_fermi_level_per_eV_per_atom": 0.52, "mean_states_per_eV_per_atom_in_ranges_from_the_fermi_level": {"−1.5 to 0 eV": 0.76, "−0.3 to 0 eV": 0.45, "0 to 0.3 eV": 0.67, "0 to 1.5 eV": 0.53}, "shares_at_the_fermi_level_percent": {"Pd 4d": 49, "Bi 6p": 25, "V 3d": 15, "Bi 6s": 1, "the rest": 11}, "states_at_the_fermi_level_per_eV_per_atom_of_its_element": {"V 3d": 1.22, "Pd 4d": 0.34, "Bi 6s": 0.038, "Bi 6p": 0.69}}, "ground_state": {"method": "r²SCAN", "program": "our DFT code", "energy_above_hull_meV_per_atom": 21, "magnetic_order": "ferromagnetic", "kind_of_order_is_decided_in_this_method": false}, "notes_on_the_results": {"notes": ["Within 1.5 eV of the Fermi level the density of states, per eV and atom and averaged over about 0.1 eV, is highest (1.35) at the lower end of that range. Within 1.5 eV of the Fermi level it is lowest (0.39) at +1.00 eV.", "The remaining notes are on the crystal's structure and ground state.", "The magnetic order is undecided, since the lowest states are too close to rank with confidence.", "Spin–orbit coupling takes the ground state's density of states at the Fermi level from 0.52 to 0.65 per eV per atom."]}, "run_times": {"this_property": ["Our DFT code, r²SCAN single point with density of states (16 atoms, 243 k-points, 1,024-point k-mesh for the density of states, spin-polarised): 97 s on 16 vCPUs (Intel Xeon)."]}}